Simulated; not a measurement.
{"series": "Responses to fields and strains: ZrO2 with 2 X on cation sites, in a cell of 32 formula units, as a (111) film at +2% strain", "what_changes": "the element X", "about": "These values are gathered from the members' own records, and the series may have further members that aren't given here. A pair of members is compared in the methods that have both. The methods disagree on it if two put it in opposite orders, each by more than any stated margin, and it's otherwise too close to tell if one is within that margin. Signs are counted likewise. A percentage is null where the mean size is within the margin. Agreement between methods doesn't show that they're right.", "quantities": [{"quantity": "the polar phase's static permittivity normal to the film", "methods_and_checks": ["DFT, for one domain at 0 K, from structures that the learned potential PET-MAD proposed. Each functional has its own relaxations. Against measurements, the static permittivity of stress-free cells in r²SCAN+rVV10 had errors of −31 to +145% (8 values) in HfO2 and its alloys and −11 to +27% (6 values) in ZrO2 and its alloys."], "members": [{"member": "Si", "note": "No value in r²SCAN+rVV10. It distorted past our own limits for counting it as that phase, or changed its variant."}, {"member": "Ge", "note": "In r²SCAN+rVV10 and r²SCAN the polar cell lies 26 to 30% of the way from the pure phase to the tetragonal phase, so its piezoelectric constants can be far from an undistorted one's.", "r²SCAN+rVV10": 32.1, "r²SCAN": 33.5, "PBEsol": 33.5, "LDA": 31.9}, {"member": "Ce", "r²SCAN+rVV10": 28.3, "r²SCAN": 29.6, "PBEsol": 29.8, "LDA": 27.7}, {"member": "Ti", "r²SCAN+rVV10": 29.7, "r²SCAN": 31.5, "PBEsol": 30.9, "LDA": 28.7}, {"member": "Sn", "r²SCAN+rVV10": 26.0, "r²SCAN": 27.2, "PBEsol": 27.3, "LDA": 25.4}], "agreement": {"margin": 0.3, "all methods": {"on_each_member's_sign": {"agree": 4, "disagree": 0}, "on_each_pair's_order": {"agree": 6, "disagree": 0}}, "r²SCAN against r²SCAN+rVV10": {"on_each_member's_sign": {"agree": 4, "disagree": 0}, "on_each_pair's_order": {"agree": 6, "disagree": 0}, "mean_difference": 1.42, "mean_absolute_difference_as_percent_of_the_mean_size": 4.9, "mean_absolute_difference_in_changes_between_members_as_percent_of_their_mean_size": 9.6}, "PBEsol against r²SCAN+rVV10": {"on_each_member's_sign": {"agree": 4, "disagree": 0}, "on_each_pair's_order": {"agree": 6, "disagree": 0}, "mean_difference": 1.35, "mean_absolute_difference_as_percent_of_the_mean_size": 4.7, "mean_absolute_difference_in_changes_between_members_as_percent_of_their_mean_size": 5.1}, "LDA against r²SCAN+rVV10": {"on_each_member's_sign": {"agree": 4, "disagree": 0}, "on_each_pair's_order": {"agree": 6, "disagree": 0}, "mean_difference": -0.6, "mean_absolute_difference_as_percent_of_the_mean_size": 2.1, "mean_absolute_difference_in_changes_between_members_as_percent_of_their_mean_size": 12.2}}}, {"quantity": "the polar phase's e33, in C/m²", "methods_and_checks": ["DFT, for one domain at 0 K, from structures that the learned potential PET-MAD proposed. Each functional has its own relaxations. Signs are for an axis along the polarisation, as counted from the fluorite structure. This quantity wasn't checked against measurements in HfO2 or ZrO2."], "members": [{"member": "Si", "note": "No value in r²SCAN+rVV10. It distorted past our own limits for counting it as that phase, or changed its variant."}, {"member": "Ge", "note": "In r²SCAN+rVV10 and r²SCAN the polar cell lies 26 to 30% of the way from the pure phase to the tetragonal phase, so its piezoelectric constants can be far from an undistorted one's.", "r²SCAN+rVV10": -2.12, "r²SCAN": -2.18, "PBEsol": -2.1, "LDA": -2.13}, {"member": "Ce", "r²SCAN+rVV10": -1.67, "r²SCAN": -1.61, "PBEsol": -1.56, "LDA": -1.65}, {"member": "Ti", "r²SCAN+rVV10": -1.98, "r²SCAN": -2.01, "PBEsol": -1.86, "LDA": -2.15}, {"member": "Sn", "r²SCAN+rVV10": -2.06, "r²SCAN": -2.01, "PBEsol": -1.97, "LDA": -2.1}], "agreement": {"margin": 0.015, "all methods": {"on_each_member's_sign": {"agree": 4, "disagree": 0}, "on_each_pair's_order": {"agree": 4, "disagree": 2}}, "r²SCAN against r²SCAN+rVV10": {"on_each_member's_sign": {"agree": 4, "disagree": 0}, "on_each_pair's_order": {"agree": 5, "disagree": 0, "too_close_to_tell": 1}, "mean_difference": 0.005, "mean_absolute_difference_as_percent_of_the_mean_size": 2.6, "mean_absolute_difference_in_changes_between_members_as_percent_of_their_mean_size": 30.8}, "PBEsol against r²SCAN+rVV10": {"on_each_member's_sign": {"agree": 4, "disagree": 0}, "on_each_pair's_order": {"agree": 6, "disagree": 0}, "mean_difference": 0.085, "mean_absolute_difference_as_percent_of_the_mean_size": 4.3, "mean_absolute_difference_in_changes_between_members_as_percent_of_their_mean_size": 22.4}, "LDA against r²SCAN+rVV10": {"on_each_member's_sign": {"agree": 4, "disagree": 0}, "on_each_pair's_order": {"agree": 4, "disagree": 2}, "mean_difference": -0.05, "mean_absolute_difference_as_percent_of_the_mean_size": 3.1, "mean_absolute_difference_in_changes_between_members_as_percent_of_their_mean_size": 42.0}}}, {"quantity": "the polar phase's d33 with its plane clamped, in pm/V", "methods_and_checks": ["DFT, for one domain at 0 K, from structures that the learned potential PET-MAD proposed. Each functional has its own relaxations. Signs are for an axis along the polarisation, as counted from the fluorite structure. This quantity wasn't checked against measurements in HfO2 or ZrO2."], "members": [{"member": "Si", "note": "No value in r²SCAN+rVV10. It distorted past our own limits for counting it as that phase, or changed its variant."}, {"member": "Ge", "note": "In r²SCAN+rVV10 and r²SCAN the polar cell lies 26 to 30% of the way from the pure phase to the tetragonal phase, so its piezoelectric constants can be far from an undistorted one's.", "r²SCAN+rVV10": 1.89, "r²SCAN": 2.49, "PBEsol": 2.22, "LDA": 2.64}, {"member": "Ce", "r²SCAN+rVV10": -1.44, "r²SCAN": -1.53, "PBEsol": -1.06, "LDA": -0.6}, {"member": "Ti", "r²SCAN+rVV10": -0.55, "r²SCAN": -0.42, "PBEsol": -0.16, "LDA": 0.2}, {"member": "Sn", "r²SCAN+rVV10": -1.61, "r²SCAN": -1.73, "PBEsol": -1.33, "LDA": -0.86}], "agreement": {"margin": 0.05, "all methods": {"on_each_member's_sign": {"agree": 3, "disagree": 1}, "on_each_pair's_order": {"agree": 6, "disagree": 0}}, "r²SCAN against r²SCAN+rVV10": {"on_each_member's_sign": {"agree": 4, "disagree": 0}, "on_each_pair's_order": {"agree": 6, "disagree": 0}, "mean_difference": 0.13, "mean_absolute_difference_as_percent_of_the_mean_size": 17.1, "mean_absolute_difference_in_changes_between_members_as_percent_of_their_mean_size": 20.9}, "PBEsol against r²SCAN+rVV10": {"on_each_member's_sign": {"agree": 4, "disagree": 0}, "on_each_pair's_order": {"agree": 6, "disagree": 0}, "mean_difference": 0.345, "mean_absolute_difference_as_percent_of_the_mean_size": 25.1, "mean_absolute_difference_in_changes_between_members_as_percent_of_their_mean_size": 3.3}, "LDA against r²SCAN+rVV10": {"on_each_member's_sign": {"agree": 3, "disagree": 1}, "on_each_pair's_order": {"agree": 6, "disagree": 0}, "mean_difference": 0.773, "mean_absolute_difference_as_percent_of_the_mean_size": 56.3, "mean_absolute_difference_in_changes_between_members_as_percent_of_their_mean_size": 2.4}}}, {"quantity": "the tetragonal phase's static permittivity normal to the film, with its fourfold axis at about 55° to the film's normal", "methods_and_checks": ["DFT, for one domain at 0 K, from structures that the learned potential PET-MAD proposed. Each functional has its own relaxations. Against measurements, the static permittivity of stress-free cells in r²SCAN+rVV10 had errors of −31 to +145% (8 values) in HfO2 and its alloys and −11 to +27% (6 values) in ZrO2 and its alloys."], "members": [{"member": "Si", "note": "In every method the tetragonal cell has distorted with the cell's own period, and only 27 to 40% of the Hf and Zr that could have eight bonds keep them. That can halve its permittivity.", "r²SCAN+rVV10": 25.3, "r²SCAN": 25.7, "PBEsol": 26.3, "LDA": 24.9}, {"member": "Ge", "note": "In r²SCAN+rVV10, r²SCAN and PBEsol the tetragonal cell has distorted with the cell's own period, and only 40 to 60% of the Hf and Zr that could have eight bonds keep them. That can halve its permittivity. The other methods are in a less distorted form.", "r²SCAN+rVV10": 28.0, "r²SCAN": 28.0, "PBEsol": 29.7, "LDA": 29.3}, {"member": "Ce", "note": "In r²SCAN and PBEsol the tetragonal cell has distorted with the cell's own period, and only 33% of the Hf and Zr that could have eight bonds keep them. That can halve its permittivity. The other methods are in a less distorted form. The tetragonal phase's ions don't respond linearly to fields of ±1 MV/cm in r²SCAN+rVV10, so its linear values may hold only for much smaller ones.", "r²SCAN+rVV10": 32.9, "r²SCAN": 50.9, "PBEsol": 40.2, "LDA": 30.6}, {"member": "Ti", "note": "In every method the tetragonal cell has distorted with the cell's own period, and only 60 to 73% of the Hf and Zr that could have eight bonds keep them. That can halve its permittivity.", "r²SCAN+rVV10": 32.8, "r²SCAN": 34.7, "PBEsol": 34.5, "LDA": 30.4}, {"member": "Sn", "note": "In every method the tetragonal cell has distorted with the cell's own period, and only 60 to 70% of the Hf and Zr that could have eight bonds keep them. That can halve its permittivity.", "r²SCAN+rVV10": 30.3, "r²SCAN": 31.0, "PBEsol": 31.5, "LDA": 28.9}], "agreement": {"margin": 0.3, "all methods": {"on_each_member's_sign": {"agree": 5, "disagree": 0}, "on_each_pair's_order": {"agree": 8, "disagree": 1, "too_close_to_tell": 1}}, "r²SCAN against r²SCAN+rVV10": {"on_each_member's_sign": {"agree": 5, "disagree": 0}, "on_each_pair's_order": {"agree": 9, "disagree": 0, "too_close_to_tell": 1}, "mean_difference": 4.2, "mean_absolute_difference_as_percent_of_the_mean_size": 14.1, "mean_absolute_difference_in_changes_between_members_as_percent_of_their_mean_size": 187.5}, "PBEsol against r²SCAN+rVV10": {"on_each_member's_sign": {"agree": 5, "disagree": 0}, "on_each_pair's_order": {"agree": 9, "disagree": 0, "too_close_to_tell": 1}, "mean_difference": 2.58, "mean_absolute_difference_as_percent_of_the_mean_size": 8.6, "mean_absolute_difference_in_changes_between_members_as_percent_of_their_mean_size": 65.5}, "LDA against r²SCAN+rVV10": {"on_each_member's_sign": {"agree": 5, "disagree": 0}, "on_each_pair's_order": {"agree": 8, "disagree": 1, "too_close_to_tell": 1}, "mean_difference": -1.04, "mean_absolute_difference_as_percent_of_the_mean_size": 5.2, "mean_absolute_difference_in_changes_between_members_as_percent_of_their_mean_size": 46.5}}}, {"quantity": "the monoclinic phase's static permittivity normal to the film, with its long axis (when stress-free) at about 55° to the film's normal, its twofold axis at about 55° to the film's normal and the normal within its obtuse angle", "methods_and_checks": ["DFT, for one domain at 0 K, from structures that the learned potential PET-MAD proposed. Each functional has its own relaxations. Against measurements, the static permittivity of stress-free cells in r²SCAN+rVV10 had errors of −31 to +145% (8 values) in HfO2 and its alloys and −11 to +27% (6 values) in ZrO2 and its alloys."], "members": [{"member": "Si", "r²SCAN+rVV10": 21.0, "r²SCAN": 21.5, "PBEsol": 21.9, "LDA": 20.8}, {"member": "Ge", "r²SCAN+rVV10": 21.6, "r²SCAN": 21.8, "PBEsol": 22.4, "LDA": 21.2}, {"member": "Ce", "r²SCAN+rVV10": 23.2, "r²SCAN": 23.6, "PBEsol": 23.9, "LDA": 22.5}, {"member": "Ti", "r²SCAN+rVV10": 23.8, "r²SCAN": 24.3, "PBEsol": 24.5, "LDA": 22.9}, {"member": "Sn", "r²SCAN+rVV10": 21.5, "r²SCAN": 21.9, "PBEsol": 22.3, "LDA": 21.0}], "agreement": {"margin": 0.2, "all methods": {"on_each_member's_sign": {"agree": 5, "disagree": 0}, "on_each_pair's_order": {"agree": 8, "disagree": 0, "too_close_to_tell": 2}}, "r²SCAN against r²SCAN+rVV10": {"on_each_member's_sign": {"agree": 5, "disagree": 0}, "on_each_pair's_order": {"agree": 9, "disagree": 0, "too_close_to_tell": 1}, "mean_difference": 0.4, "mean_absolute_difference_as_percent_of_the_mean_size": 1.8, "mean_absolute_difference_in_changes_between_members_as_percent_of_their_mean_size": 9.6}, "PBEsol against r²SCAN+rVV10": {"on_each_member's_sign": {"agree": 5, "disagree": 0}, "on_each_pair's_order": {"agree": 9, "disagree": 0, "too_close_to_tell": 1}, "mean_difference": 0.78, "mean_absolute_difference_as_percent_of_the_mean_size": 3.5, "mean_absolute_difference_in_changes_between_members_as_percent_of_their_mean_size": 6.8}, "LDA against r²SCAN+rVV10": {"on_each_member's_sign": {"agree": 5, "disagree": 0}, "on_each_pair's_order": {"agree": 8, "disagree": 0, "too_close_to_tell": 2}, "mean_difference": -0.54, "mean_absolute_difference_as_percent_of_the_mean_size": 2.4, "mean_absolute_difference_in_changes_between_members_as_percent_of_their_mean_size": 23.3}}}]}